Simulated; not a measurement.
{"formula": "Ga2Br2Cl", "space_group": "P-1", "property": "band gap", "method": {"name": "HSE06, without phonons or spin–orbit coupling, but for the values that name the coupling", "program": "dft", "known_error": "In our tests on 31 oxides and halides of Zn, Cd, Ga, In, Ge, Sn or Sb, HSE06's gap was nearly always narrower than the measured one, by 0.55 eV on average."}, "notes": ["HSE06's band edges were sought on its k-mesh, at points where the ground state's bands lie at or near their edges, and where its own levels pointed to a narrower gap. So a place that symmetry doesn't fix is usually taken from those bands, and is only rough.", "Coordinates of k are in the reciprocal axes of the conventional cell."], "caution": "The crystal's structure or ground state is in some doubt; see the notes after the results.", "values": {"band_gap_eV": 2.39, "gap_type": "indirect", "valence_top_at": "zone-boundary point k = (0, 0.5, 0)", "conduction_bottom_at": "zone-boundary point k = (0.5, 0, 0.5)", "least_direct_gap_eV": 2.64, "least_direct_gap_at": "near k = (0.1, −0.26, 0.08)", "band_gap_with_spin_orbit_eV": 2.38}, "structure": {"cell": {"a": 5.979, "b": 7.539, "c": 7.093, "alpha": 69.32, "beta": 68.42, "gamma": 79.12}, "sites": [["Ga", "2i", 0.0454, 0.2589, 0.5055], ["Ga", "2i", 0.1162, 0.007, 0.814], ["Br", "2i", 0.3048, 0.5274, 0.3214], ["Br", "2i", 0.5402, -0.0238, 0.751], ["Cl", "2i", 0.0823, 0.7112, 0.7776]], "relaxed_in": "r²SCAN+rVV10", "starting_structure": "a calculated one from the Alexandria database"}, "ground_state": {"method": "r²SCAN+rVV10", "program": "dft", "energy_above_hull_meV_per_atom": 18, "band_gap_eV": 1.91, "magnetic_order": "none"}, "notes_on_the_results": {"notes": ["The gap with spin–orbit coupling is HSE06's, less the 0.01 eV that the coupling takes from the gap in r²SCAN on this structure.", "The remaining notes are on the crystal's structure and ground state.", "The crystal's relaxation moved far from the starting structure."]}, "run_times": {"this_property": ["HSE06 single point with band energies (10 atoms, 36 k-points, bands at 3 k-points): 15 s on 16 vCPUs (Intel Xeon).", "r²SCAN single point (10 atoms, 36 k-points): 5 s on 4 vCPUs (AMD EPYC).", "r²SCAN single point (10 atoms, 175 k-points): 13 s on 16 vCPUs (Intel Xeon).", "r²SCAN single point with band energies (10 atoms, 36 k-points, bands at 155 k-points): 11 s on 16 vCPUs (Intel Xeon).", "r²SCAN single point with band energies, 2 runs (10 atoms, 36 k-points): 11 s (bands at 15 k-points) and 14 s (bands at 60 k-points) on 4 vCPUs (Intel Xeon).", "r²SCAN+SOC single point with band energies (10 atoms, 36 k-points, with a search for the band edges over many further k-points): 12 s on 16 vCPUs (Intel Xeon).", "Together these used 16 vCPU-minutes.", "Of these, the runs added for a study of the band edges with spin–orbit coupling (methods run: r²SCAN, r²SCAN+SOC) used 12 vCPU-minutes.", "A calculation may also rest on runs that weren't added for it."]}}